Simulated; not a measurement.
{"film": "amorphous In–W oxide (In:W = 5:1)", "defect": "one added H", "series": "Added H atoms in amorphous In–W oxide (In:W = 5:1), from site to site", "method": "Plane-wave PAW DFT in our DFT code, at the one k-point (¼, ¼, ¼) and at the film's own fixed lattice. r²SCAN found the structures, with the middle of a smooth cutoff at 330 eV in the searches and then at 540 eV. HSE06, DD-PBE0 and HISS are single points at those structures, at 510 eV. DD-PBE0 has 1/ε∞ = 0.258 of exact exchange, by the film's calculated ε∞, and HISS is a double range-separated hybrid. An even number of electrons was relaxed without spin, and then tested for a lower magnetic state in r²SCAN, but in the hybrids' single points only at saddles with a narrow gap, and where W has about a fifth or more of r²SCAN's highest filled level. \"HSE06, relaxed\" is no single point, but has each structure converged again in HSE06. At each charge DFT relaxed starting structures about the site, and for a full shell that stayed there a learned potential proposed more. The lowest form at the site was taken, which needn't be the lowest in the cell. Where hops were searched, it then settled, step by step, into any lower minimum that it reaches with its electrons kept, either over less than 0.2 eV or, if that minimum is no hop away, by a way no higher than its lowest hop. Values are for the settled form unless they say otherwise. No search was made for single electrons on one or two W ions, which r²SCAN may not hold. H was searched throughout one sphere, of radius 3.5 Å about an O, so its forms lie at different places. At +1 it's a hydroxyl. At −1 it was searched as H⁻ on metal, and separately as a hydroxyl beside two electrons that metals trap within 4.2 Å of the H, and a level takes the lower of those in each method unless it says otherwise. That second search mostly began by drawing two metals together as the O between them made way, or by making room for a lone pair on any Sn, Sb or Ge. It had no learned potential, hops or settling, so how fast its form arises is unknown, and charge 0 wasn't started from it. A hop moves an O or H by over 1.5 Å to another site, or changes what an H is bonded to. It keeps any trapped electrons at every minimum and saddle on its way, and in r²SCAN has a barrier back of at least 0.15 eV. Its barrier is r²SCAN's highest saddle over the start, with no zero-point energy or correction for images. Where it has several, those within 0.1 eV of that one were tested too, and some lower ones, as where its prefactor is large. Its rate adds the waiting time over any of them that lengthens the wait by a quarter or more in some method. An untested one may still be the slowest. A rate is along that one way, and counts no time in any minimum but the start. A hop's end may fall further. A single hop may be undone, so these aren't the activation energies of diffusion. Climbing-image nudged elastic bands (NEBs) ran towards the likeliest neighbouring minima. A saddle was sought at each hump, and any that converged was relaxed down both sides, until saddles, or NEBs with no hump, joined the two ends, or a few rounds had run. The lowest hops found are given, with each sort of end in turn. Rates are from harmonic transition-state theory with quantum modes and no thermal expansion, times Skodje and Truhlar's tunnelling factor for a parabolic barrier. A prefactor is one saddle's rate divided by exp(−barrier/kT), so it includes the zero-point energy, which the barrier leaves out. Every method's rate has r²SCAN's prefactor, in which any other mode within 15 cm⁻¹ of zero counts as 15. The modes are the whole cell's, at the lower cutoff. Structures and charges are r²SCAN's. A metal counts as bonded to O and to H within 2.65 and 2.45 Å for In and 2.55 and 2.25 Å for W. A bond to O is broken or made if it passes that by 0.15 Å on both sides. Coordinates are in Å from the O, the vacant site, the H or the middle of two H.", "film's_making": "The film is modelled by 6 cubic and periodic cells of 165 atoms, with no surface and no hydrogen of their own. They're fully oxidised (In at +3, W at +6), so no cation dopes them, and they have no carriers. A learned potential cooled each from a melt, at 30 K/ps from 1,900 to 700 K, at no pressure. Its cations began mixed at random, and cells so small can't show whether they would separate. r²SCAN relaxed the cells to zero pressure, though a cube keeps a shear stress, mostly of 1 to 2 GPa, and aged them: it put a vacancy (neutral, and +2) or a proton at each O, or a hydride beside each metal atom, relaxed, undid that and relaxed again, and kept forms that were over 0.04 eV lower with no O–O or metal–metal bond. A wider search can still find lower ones. A sputtered or ALD film isn't made so, and its structure may differ.", "known_errors": "A random sample of defects was repeated, across some tens of amorphous oxides of In or Sn with various other cations. At the same structures, 55 r²SCAN barriers differed in VASP by 0.04 eV (root mean square; 5% of their mean). Against the RPA at the same structures, 227 barriers differed by 14% of their mean in r²SCAN, 8% in HSE06, 7% in DD-PBE0 and 18% in HISS (root mean squares). On average r²SCAN's were 7% lower, and HISS's 7% higher. The following tests are of the same methods in amorphous In–Ga–Zn oxides, and not in this film. At 34 sites r²SCAN's search was repeated with twice the effort and another seed. Of their 50 lowest barriers, 37 stayed within 0.05 eV. The rest moved by a median of 24%, and three several-fold, mostly as the defect began in another form. At the full cutoff and with opposite finite differences, 12 hops' r²SCAN prefactors moved by 0.08 of a decade (root mean square; 20%), but the harmonic approximation itself wasn't tested. Converged again in cells eight times as large, in r²SCAN at the lower cutoff, 61 barriers moved by 0.10 eV (root mean square; 12% of their mean), and most where the defect rearranges the film widely. Nine more had saddles whose filled level lay over r²SCAN's conduction edge or within 0.3 eV of it, and at least four of those ionised. Even with their electrons kept at the defect, the nine fell by 25% on average (17% in HSE06 at those structures), and two by over 75%. ", "lab_check": "Nothing that this method gives for defects in this film has been checked against measurements. Against six measured amorphous oxides with Sn or Mg, HSE06's gaps were on average 31% too narrow, and HISS's and DD-PBE0's 12 and 15% off (root mean squares). What follows is of the same method in oxides of In, Ga and Zn alone. We found no measurement of single hops in a film, or of H⁻'s, so only H⁺'s long-range diffusion was tested. For H⁺ in crystalline In₂O₃, HSE06's diffusivity at 450 °C was 6 times the measured one, within our bar of 30 times, but its activation energy was 44% (0.21 eV) too high, which misses our bar of 25%. In amorphous InGaZnO₄, HSE06's diffusivity (a geometric mean of eight cells) was off from four measured ones by a factor of 12 (from the logarithms' root mean square), within the bar of 30, being about 12 times too low at 100 °C and 19 times too high at 400. Its activation energy was 54% (0.44 eV) over the slope through those four, which misses the bar of 25%, and the other methods' were 46 to 68% over. The search was widened after the first comparison, in which HSE06 had a factor of 14 and 61%. The four are from one study, by way of a later paper's figure, of films rich in H whose ratio we took to be 1:1:1, and don't lie on one line: deuterium's slope up to 200 °C is 0.89 eV, and H's from 300 °C is 1.29. In crystalline ZnO, where we set no bar as measured slopes disagree, HSE06's diffusivity at 300 °C was about 85 times two measured ones, which traps may lower. Models of films' anneals and transistors' drift that were built on like calculations have missed their tests against measurements.", "cell": {"atoms": "In50 W10 O105", "side_Å": 13.16, "film's_density_g/cm³": 6.73}, "site": "cell 4, site 128, an O that was chosen at random, apart from its cell's others", "charges": [{"charge": "+1", "start": {"hydrogen_is": "a hydroxyl", "hydrogen": [{"nearest_O_Å": 0.969, "next_O_Å": 2.25, "between_those_O_Å": 2.99, "nearest_O's_metals": "In at 2.16 Å (6 O), In at 2.17 Å (6 O)", "Bader_charge_e": 0.58}]}, "search": "16 relaxations at neighbouring places, 31 NEBs and 28 saddles, after pooling with another search in this cell", "hops": [{"hop": "the proton moves to another O", "saddles_on_the_way": 2, "H_moves_Å": [2.0], "film's_change": {"furthest_move": "In by 1.45 Å", "move_over_0.5_Å": "2 In and 3 O", "bonds_broken": "4 In–O", "bonds_made": "2 In–O and 1 W–O"}, "saddle": {"its_unstable_mode_moves_most": "H", "hydrogen": [{"nearest_O_Å": 1.126, "next_O_Å": 1.37, "between_those_O_Å": 2.43, "nearest_O's_metals": "In at 2.14 Å (4 O), In at 2.25 Å (5 O), In at 2.26 Å (5 O)", "Bader_charge_e": 0.61}], "atoms_within_3.5_Å_of_the_moving_H_xyz": "H 0.00 0.00 0.00; O 0.89 0.39 0.57; O -0.88 -0.99 -0.36; In 0.41 -1.56 1.60; In 2.40 0.21 -0.93; In -2.86 -0.15 -0.75; In 0.92 2.53 1.28; O 1.47 -1.12 -2.35; In -0.10 -2.60 -1.50; O 0.18 2.89 -0.89; O -2.16 1.62 -1.67; O -2.97 0.80 1.09; O 0.88 -3.13 0.29; O -0.99 -1.05 2.98", "imaginary_wavenumber_cm⁻¹": 565}, "end": {"hydrogen_is": "a hydroxyl", "hydrogen": [{"nearest_O_Å": 0.97, "next_O_Å": 2.64, "between_those_O_Å": 3.29, "nearest_O's_metals": "In at 2.10 Å (4 O), In at 2.16 Å (5 O)", "Bader_charge_e": 0.6}]}, "end_over_the_start_eV": {"r²SCAN": 0.27, "HSE06": 0.25, "DD-PBE0": 0.26, "HISS": 0.31, "HSE06, relaxed": 0.25}, "barrier_eV": {"r²SCAN": 0.7, "HSE06": 0.81, "DD-PBE0": 0.83, "HISS": 1.01, "HSE06, relaxed": 0.79}, "barrier's_range_across_methods": {"eV": 0.31, "percent_of_their_mean": 37}, "zero-point_change_eV": -0.11, "other_saddles_that_slow_it": [{"over_r²SCAN's_highest_eV": {"r²SCAN": -0.03, "HSE06": -0.04, "DD-PBE0": -0.04, "HISS": -0.07}, "imaginary_wavenumber_cm⁻¹": 56, "zero-point_change_eV": -0.02, "prefactor_THz": {"100 °C": 1.6, "250 °C": 1.5, "400 °C": 1.4}}], "rates": {"100 °C": {"prefactor_THz": 32.0, "log10_of_the_rate_per_second": {"r²SCAN": 3.1, "HSE06": 1.7, "DD-PBE0": 1.5, "HISS": -0.6, "HSE06, relaxed": 1.9}, "range_in_decades": 3.7, "H's_rate_over_D's": 1.2}, "250 °C": {"prefactor_THz": 12.0, "log10_of_the_rate_per_second": {"r²SCAN": 5.6, "HSE06": 4.6, "DD-PBE0": 4.5, "HISS": 2.9, "HSE06, relaxed": 4.8}, "range_in_decades": 2.7, "H's_rate_over_D's": 1.2}, "400 °C": {"prefactor_THz": 7.0, "log10_of_the_rate_per_second": {"r²SCAN": 7.0, "HSE06": 6.2, "DD-PBE0": 6.1, "HISS": 4.9, "HSE06, relaxed": 6.3}, "range_in_decades": 2.1, "H's_rate_over_D's": 1.2}}, "notes": ["Its rates, and H's over D's (in r²SCAN), count the other saddle given too, while the barrier and the prefactor beside them are those of r²SCAN's highest alone. A height over it is from single points at both saddles, as the search left them, with spin tested only at a narrow gap. Relaxed HSE06 takes HSE06's."]}, {"hop": "the proton moves to another O", "saddles_on_the_way": 1, "H_moves_Å": [2.37], "film's_change": {"furthest_move": "In by 0.43 Å", "bonds_broken": "1 In–O", "bonds_made": "1 In–O"}, "saddle": {"its_unstable_mode_moves_most": "H", "hydrogen": [{"nearest_O_Å": 1.235, "next_O_Å": 1.26, "between_those_O_Å": 2.43, "nearest_O's_metals": "In at 2.10 Å (6 O), In at 2.17 Å (6 O), In at 2.26 Å (6 O)", "Bader_charge_e": 0.59}], "atoms_within_3.5_Å_of_the_moving_H_xyz": "H 0.00 0.00 0.00; O -0.92 0.69 0.45; O 0.50 -0.88 -0.75; In -1.48 -0.13 -1.49; In 2.03 -1.23 1.03; In -1.30 -0.17 2.33; O 0.59 -0.99 2.48; O -0.60 1.59 -2.33; O 2.84 0.59 0.41; O -2.30 -1.95 -0.72; In -1.27 2.81 1.16; O 0.75 2.89 1.69; In 1.36 -2.49 -1.97", "imaginary_wavenumber_cm⁻¹": 1254}, "end": {"hydrogen_is": "a hydroxyl", "hydrogen": [{"nearest_O_Å": 0.976, "next_O_Å": 2.12, "between_those_O_Å": 2.72, "nearest_O's_metals": "In at 2.16 Å (6 O), In at 2.23 Å (6 O), In at 2.29 Å (6 O)", "Bader_charge_e": 0.59}]}, "end_over_the_start_eV": {"r²SCAN": 0.48, "HSE06": 0.55, "DD-PBE0": 0.55, "HISS": 0.66, "HSE06, relaxed": 0.53}, "barrier_eV": {"r²SCAN": 1.15, "HSE06": 1.25, "DD-PBE0": 1.27, "HISS": 1.44, "HSE06, relaxed": 1.25}, "barrier's_range_across_methods": {"eV": 0.29, "percent_of_their_mean": 23}, "zero-point_change_eV": -0.13, "rates": {"100 °C": {"prefactor_THz": 400.0, "log10_of_the_rate_per_second": {"r²SCAN": -1.0, "HSE06": -2.3, "DD-PBE0": -2.5, "HISS": -4.9, "HSE06, relaxed": -2.3}, "range_in_decades": 3.9, "H's_rate_over_D's": 7.7}, "250 °C": {"prefactor_THz": 65.0, "log10_of_the_rate_per_second": {"r²SCAN": 2.7, "HSE06": 1.7, "DD-PBE0": 1.6, "HISS": -0.1, "HSE06, relaxed": 1.8}, "range_in_decades": 2.8, "H's_rate_over_D's": 3.7}, "400 °C": {"prefactor_THz": 29.0, "log10_of_the_rate_per_second": {"r²SCAN": 4.8, "HSE06": 4.1, "DD-PBE0": 4.0, "HISS": 2.6, "HSE06, relaxed": 4.1}, "range_in_decades": 2.2, "H's_rate_over_D's": 2.7}}}, {"hop": "the proton moves to another O", "saddles_on_the_way": 2, "H_moves_Å": [3.57], "film's_change": {"furthest_move": "O by 1.03 Å", "move_over_0.5_Å": "2 O", "bonds_broken": "3 In–O", "bonds_made": "2 In–O"}, "saddle": {"its_unstable_mode_moves_most": "H", "hydrogen": [{"nearest_O_Å": 1.109, "next_O_Å": 1.44, "between_those_O_Å": 2.5, "nearest_O's_metals": "In at 2.10 Å (4 O), In at 2.20 Å (5 O), In at 2.51 Å (6 O)", "Bader_charge_e": 0.61}], "atoms_within_3.5_Å_of_the_moving_H_xyz": "H 0.00 0.00 0.00; O 0.21 0.07 1.09; O 0.17 0.18 -1.41; In 2.21 0.25 0.48; In -1.43 1.39 1.72; In -1.56 1.27 -1.91; O -1.60 2.28 -0.09; O -2.54 -0.58 -1.30; O 2.54 -1.13 -1.03; In 1.20 -1.17 -2.60; O -2.71 -0.99 1.57; In -1.93 -2.65 -1.16; O 2.81 2.06 -0.30; In 0.15 -1.05 3.33", "imaginary_wavenumber_cm⁻¹": 358}, "end": {"hydrogen_is": "a hydroxyl", "hydrogen": [{"nearest_O_Å": 0.974, "next_O_Å": 2.25, "between_those_O_Å": 2.87, "nearest_O's_metals": "In at 2.16 Å (5 O), In at 2.26 Å (6 O), In at 2.34 Å (6 O)", "Bader_charge_e": 0.59}]}, "end_over_the_start_eV": {"r²SCAN": 0.81, "HSE06": 0.87, "DD-PBE0": 0.89, "HISS": 1.04, "HSE06, relaxed": 0.85}, "barrier_eV": {"r²SCAN": 1.18, "HSE06": 1.22, "DD-PBE0": 1.24, "HISS": 1.39, "HSE06, relaxed": 1.21}, "barrier's_range_across_methods": {"eV": 0.22, "percent_of_their_mean": 17}, "zero-point_change_eV": -0.13, "rates": {"100 °C": {"prefactor_THz": 6700.0, "log10_of_the_rate_per_second": {"r²SCAN": -0.1, "HSE06": -0.7, "DD-PBE0": -0.9, "HISS": -3.0, "HSE06, relaxed": -0.5}, "range_in_decades": 2.9, "H's_rate_over_D's": 2.7}, "250 °C": {"prefactor_THz": 2500.0, "log10_of_the_rate_per_second": {"r²SCAN": 4.1, "HSE06": 3.6, "DD-PBE0": 3.5, "HISS": 2.0, "HSE06, relaxed": 3.7}, "range_in_decades": 2.1, "H's_rate_over_D's": 2.1}, "400 °C": {"prefactor_THz": 1500.0, "log10_of_the_rate_per_second": {"r²SCAN": 6.4, "HSE06": 6.0, "DD-PBE0": 5.9, "HISS": 4.7, "HSE06, relaxed": 6.1}, "range_in_decades": 1.6, "H's_rate_over_D's": 1.8}}, "notes": ["Its prefactor is unusually large, as the modes are much softer at the saddle. The harmonic rate may be too high, or another of its saddles may limit it."]}, {"hop": "the proton moves to another O", "saddles_on_the_way": 1, "H_moves_Å": [2.07], "film's_change": {"furthest_move": "O by 0.50 Å", "bonds_made": "1 In–O"}, "saddle": {"its_unstable_mode_moves_most": "H", "hydrogen": [{"nearest_O_Å": 1.106, "next_O_Å": 1.43, "between_those_O_Å": 2.5, "nearest_O's_metals": "W at 1.99 Å (6 O), In at 2.20 Å (4 O)", "Bader_charge_e": 0.63}], "atoms_within_3.5_Å_of_the_moving_H_xyz": "H 0.00 0.00 0.00; O 0.98 -0.07 -0.51; O -1.03 -0.30 0.95; In -0.62 -2.28 0.34; In 2.17 1.06 0.94; W 1.71 -0.32 -2.34; O 1.04 1.25 2.65; In 0.07 -0.53 3.08; O -1.43 -2.36 -1.56; O 0.46 -2.33 2.11; O 0.07 -0.53 -3.18; In -3.07 0.48 0.88; O -2.48 2.32 0.05", "imaginary_wavenumber_cm⁻¹": 401}, "end": {"hydrogen_is": "a hydroxyl", "hydrogen": [{"nearest_O_Å": 0.972, "next_O_Å": 2.63, "between_those_O_Å": 3.01, "nearest_O's_metals": "W at 2.14 Å (6 O), In at 2.27 Å (4 O)", "Bader_charge_e": 0.6}]}, "end_over_the_start_eV": {"r²SCAN": 1.06, "HSE06": 1.15, "DD-PBE0": 1.16, "HISS": 1.34, "HSE06, relaxed": 1.08}, "barrier_eV": {"r²SCAN": 1.24, "HSE06": 1.28, "DD-PBE0": 1.31, "HISS": 1.49, "HSE06, relaxed": 1.27}, "barrier's_range_across_methods": {"eV": 0.25, "percent_of_their_mean": 19}, "zero-point_change_eV": -0.13, "rates": {"100 °C": {"prefactor_THz": 540.0, "log10_of_the_rate_per_second": {"r²SCAN": -2.1, "HSE06": -2.6, "DD-PBE0": -2.9, "HISS": -5.4, "HSE06, relaxed": -2.5}, "range_in_decades": 3.4, "H's_rate_over_D's": 2.8}, "250 °C": {"prefactor_THz": 190.0, "log10_of_the_rate_per_second": {"r²SCAN": 2.3, "HSE06": 1.9, "DD-PBE0": 1.7, "HISS": -0.1, "HSE06, relaxed": 2.0}, "range_in_decades": 2.4, "H's_rate_over_D's": 2.1}, "400 °C": {"prefactor_THz": 110.0, "log10_of_the_rate_per_second": {"r²SCAN": 4.7, "HSE06": 4.5, "DD-PBE0": 4.3, "HISS": 2.9, "HSE06, relaxed": 4.5}, "range_in_decades": 1.9, "H's_rate_over_D's": 1.8}}}]}, {"charge": "−1", "start": {"hydrogen_is": "H on metal", "hydrogen": [{"nearest_O_Å": 2.688, "its_metals": "In at 1.83 Å (5 O), In at 2.26 Å (4 O)", "Bader_charge_e": -0.44}]}, "search": "22 relaxations at neighbouring places, 21 NEBs and 24 saddles", "ionising": "It can give electrons to the conduction band, as it becomes a hydroxyl. In r²SCAN the lowest such way found has its top 1.04 eV over the start. That is only an upper bound, and has no rate, since the band lies well over its true edge at this k-point.", "hops": [{"hop": "H moves among the metals", "saddles_on_the_way": 2, "H_moves_Å": [3.11], "film's_change": {"furthest_move": "O by 0.95 Å", "move_over_0.5_Å": "3 O and 4 In", "bonds_broken": "3 In–O", "bonds_made": "4 In–O"}, "saddle": {"its_unstable_mode_moves_most": "H", "hydrogen": [{"nearest_O_Å": 2.499, "its_metals": "In at 2.15 Å (5 O), In at 2.45 Å (4 O)", "Bader_charge_e": -0.52}], "atoms_within_3.5_Å_of_the_moving_H_xyz": "H 0.00 0.00 0.00; In 0.17 2.11 0.39; In 0.01 -2.15 -1.16; O 1.43 1.57 -1.32; In -0.20 0.93 -2.49; O -1.59 -0.96 -1.93; O -0.16 -0.57 2.71; O -0.45 -2.62 0.83; In 2.83 0.23 -0.52; O 2.22 1.39 1.26; O -1.20 2.30 -1.32; O 1.04 -0.93 -2.65; O 2.50 -1.78 0.36; W -1.33 -1.83 2.16; O -1.16 2.39 1.98; O -2.81 -1.43 1.02", "imaginary_wavenumber_cm⁻¹": 315}, "end": {"hydrogen_is": "H on metal", "hydrogen": [{"nearest_O_Å": 2.41, "its_metals": "In at 1.80 Å (4 O), In at 2.07 Å (5 O)", "Bader_charge_e": -0.43}]}, "end_over_the_start_eV": {"r²SCAN": -0.02, "HSE06": 0.0, "DD-PBE0": 0.01, "HISS": 0.08}, "barrier_eV": {"r²SCAN": 0.55, "HSE06": 0.65, "DD-PBE0": 0.65, "HISS": 0.79}, "barrier's_range_across_methods": {"eV": 0.24, "percent_of_their_mean": 36}, "zero-point_change_eV": -0.09, "rates": {"100 °C": {"prefactor_THz": 200.0, "log10_of_the_rate_per_second": {"r²SCAN": 6.9, "HSE06": 5.6, "DD-PBE0": 5.5, "HISS": 3.6}, "range_in_decades": 3.2, "H's_rate_over_D's": 1.7}, "250 °C": {"prefactor_THz": 130.0, "log10_of_the_rate_per_second": {"r²SCAN": 8.8, "HSE06": 7.9, "DD-PBE0": 7.8, "HISS": 6.5}, "range_in_decades": 2.3, "H's_rate_over_D's": 1.5}, "400 °C": {"prefactor_THz": 100.0, "log10_of_the_rate_per_second": {"r²SCAN": 9.9, "HSE06": 9.2, "DD-PBE0": 9.1, "HISS": 8.1}, "range_in_decades": 1.8, "H's_rate_over_D's": 1.4}}}, {"hop": "from H on metal to a hydroxyl", "saddles_on_the_way": 2, "H_moves_Å": [3.58], "film's_change": {"furthest_move": "O by 1.22 Å", "move_over_0.5_Å": "2 O and 3 In", "bonds_broken": "4 In–O", "bonds_made": "4 In–O"}, "saddle": {"its_unstable_mode_moves_most": "H", "hydrogen": [{"nearest_O_Å": 1.503, "its_metals": "In at 1.77 Å (4 O)", "Bader_charge_e": -0.07}], "atoms_within_3.5_Å_of_the_moving_H_xyz": "H 0.00 0.00 0.00; O -0.60 0.74 1.16; In 0.84 -0.46 -1.49; In -0.72 -1.20 2.07; In -2.44 0.94 0.24; O 1.34 -0.95 2.29; O 1.84 1.40 -1.95; O 0.52 -2.93 0.74; O 2.98 -1.18 -0.64; In -0.13 2.95 1.47; O -0.39 -0.20 -3.30; O -2.47 1.72 -1.65", "imaginary_wavenumber_cm⁻¹": 574}, "end": {"hydrogen_is": "a hydroxyl", "hydrogen": [{"nearest_O_Å": 0.973, "next_O_Å": 2.48, "between_those_O_Å": 2.72, "nearest_O's_metals": "In at 2.17 Å (6 O), In at 2.24 Å (6 O), In at 2.40 Å (6 O)", "Bader_charge_e": 0.54}], "trapped_electrons": {"of_the_highest_filled_level": "In with 4 O has 30% (and gains 0.90 e)"}}, "end_over_the_start_eV": {"r²SCAN": 0.17, "HSE06": 0.29, "DD-PBE0": 0.32, "HISS": 0.66}, "barrier_eV": {"r²SCAN": 0.88, "HSE06": 1.02, "DD-PBE0": 1.04, "HISS": 1.29}, "barrier's_range_across_methods": {"eV": 0.42, "percent_of_their_mean": 39}, "zero-point_change_eV": -0.09, "rates": {"100 °C": {"prefactor_THz": 230.0, "log10_of_the_rate_per_second": {"r²SCAN": 2.5, "HSE06": 0.6, "DD-PBE0": 0.4, "HISS": -3.1}, "range_in_decades": 5.6, "H's_rate_over_D's": 1.7}, "250 °C": {"prefactor_THz": 140.0, "log10_of_the_rate_per_second": {"r²SCAN": 5.7, "HSE06": 4.4, "DD-PBE0": 4.2, "HISS": 1.7}, "range_in_decades": 4.0, "H's_rate_over_D's": 1.5}, "400 °C": {"prefactor_THz": 110.0, "log10_of_the_rate_per_second": {"r²SCAN": 7.5, "HSE06": 6.4, "DD-PBE0": 6.3, "HISS": 4.4}, "range_in_decades": 3.1, "H's_rate_over_D's": 1.4}}}], "notes": ["At the start, relaxing in HSE06 led to another structure, with a move of 0.9 Å, so that has no value."]}], "note_on_the_runs": "A run of rough relaxations has up to four, with the time of all and the steps of the longest.", "run_times": ["rough r²SCAN relaxations of a search, in our DFT code, 11 runs (166 atoms): 360 to 1,712 s each on 4 vCPUs (AMD EPYC, Intel Xeon).", "rough r²SCAN bands, with their saddles and descents, in our DFT code, 52 runs (166 atoms): 302 to 4,416 s each on 4 vCPUs (AMD EPYC, Intel Xeon).", "r²SCAN saddle search and single point, in our DFT code, 7 runs (166 atoms): 427 to 1,117 s each on 8 vCPUs (AMD EPYC, AMD EPYC 9755, Intel Xeon).", "a rough r²SCAN saddle and its descents, in our DFT code (166 atoms): 449 s on 4 vCPUs (Intel Xeon).", "single points in HSE06, DD-PBE0, HISS, with the search for lower states, in our DFT code, 12 runs (166 atoms): 44 to 74 s each on one H100.", "HSE06 saddle search and single point, in our DFT code, 6 runs (166 atoms): 39 to 52 s each on one H100.", "r²SCAN relaxation and single point, in our DFT code, 6 runs (166 atoms): 237 to 876 s each on 8 vCPUs (AMD EPYC, Intel Xeon).", "HSE06 relaxation and single point, in our DFT code, 6 runs (166 atoms): 24 to 38 s each on one H100.", "the whole cell's rough r²SCAN force constants, by finite differences, in our DFT code, 9 runs (166 atoms): 182 to 267 s each on one H100.", "single points in r²SCAN, HSE06, DD-PBE0, HISS, with the search for lower states, in our DFT code, 2 runs (166 atoms): 48 s each on one H100."]}